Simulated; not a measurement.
{"material": "amorphous Al₂O₃ on Si", "family": "amorphous oxides melted in DFT on cubic channels", "design": {"channel": "Si", "host": "Al", "guest": null, "share": 0.2, "nitrogen": 0}, "what": "band alignment of amorphous Al₂O₃ and Si(001), as the mean of 10 stacks", "method": "A stack is periodic, with two abrupt interfaces on Si(001), and has no native oxide, interlayer, hydrogen or fixed charge. The insulator has just enough extra anions to take the electrons of the faces' cut bonds. The insulator was first melted and quenched between the faces by the learned potential PET-MAD. It was melted again by Langevin dynamics in r²SCAN (420 eV, Γ point, steps of 3 fs, every mass set to 25 u), for 3.6 ps at 4500 K, and cooled over 8.1 ps. The channel was held as the potential had left it, and its outer three planes were freed below 1100 K. Then r²SCAN relaxed it for up to about eight steps at one k-point, with the channel's inner planes held, and lined up the two sides by the potentials at their atoms. The insulator's edges are medians over 6 cells of the glass alone, which PET-MAD quenched and r²SCAN relaxed. They are from PBE0 with 1/ε∞ of exact exchange, in one snapshot of PET-MAD's zero-point and 300 K vibrations. The channel's edges are HSE06's at r²SCAN's lattice, with the valence edge raised as spin–orbit coupling raises r²SCAN's. The code is our DFT code, but for the channel's lattice and spin–orbit shift and the glass's ε∞, which are VASP's. The optical permittivity is from r²SCAN in VASP.", "check_against_measurements": {"summary": "This method failed its check, on eight pairs whose measured values were already known, all by internal photoemission in one group. The insulator's conduction edge over the channel's valence edge was 0.46 eV off about its mean miss (root mean square), where 0.35 was asked. The same stacks gave about 0.6 without the DFT melt, and one value for every pair would give 0.22. The edge lay 0.4 eV too low on silicon, on average, with ZrO₂'s 0.9 eV too low, and 0.4 eV too high on Ge and GaAs. Barriers for holes weren't scored. The channel's gap, which the barrier for electrons subtracts, is unchecked, as are the density, the permittivity and the bonds.", "properties": {}}, "caveats": ["The channel's faces keep much of the shape that the potential gave them. In trials, about three quarters of silicon's bonds to the insulator outlasted the DFT melt, and a third of Ge's and GaAs's. A silica-rich glass may melt only in part, as half or more of a silica layer's bonds outlasted it too.", "A stack has a gap if r²SCAN gives it over 0.3 eV at its one k-point. The others are averaged in, and the mean is unsound if they are the majority.", "By our own rule, a cell is partly crystallised if its cations' strongest Bragg peak is over half a perfect crystal's. Glassy ones have 0.15 to 0.4 of it, and some lie between.", "The hybrid's gaps of these glasses can miss those of real films by about 2 eV either way. Silica's is 9.9 eV against a measured 8.9 (Afanas'ev and Stesmans, 2000)."], "against_photoemission": "In this design's mean, the insulator's conduction edge over the channel's valence edge is 0.46 eV below the median of 4 series of measurements (whose values span 0.6 eV), and the barrier for holes is 1.09 eV above the median of 6 series of measurements (whose values span 1.0 eV). Without the DFT melt, the insulator's conduction edge over the channel's valence edge is 1.12 eV below the median of 4 series of measurements (whose values span 0.6 eV), and the barrier for holes is 1.76 eV above the median of 6 series of measurements (whose values span 1.0 eV).", "percent_of_stacks_with_a_gap": 70.0, "channel_gap_ev": 1.117, "values": {"electron_barrier_ev": 1.792, "hole_barrier_ev": null, "insulator_gap_ev": 7.25}, "standard_errors_of_sampling": {"electron_barrier_ev": 0.156, "hole_barrier_ev": 0.178, "insulator_gap_ev": 0.106}, "standard_deviation_between_stacks_ev": 0.489, "with_the_glass_edges_from": {"r2scan": {"electron_barrier_ev": 0.93, "hole_barrier_ev": null}, "hse06": {"electron_barrier_ev": 1.146, "hole_barrier_ev": 3.054}, "dielectric_dependent_pbe0_at_rest": {"electron_barrier_ev": 1.888, "hole_barrier_ev": null}}, "partly_crystallised_but_counted_with_the_rest": {"stacks": "0 of 10", "cells_of_the_glass": "0 of 6"}, "without_the_dft_melt": {"electron_barrier_ev": null, "hole_barrier_ev": null, "why_null": "On silicon, melts by this potential put the conduction edges of Al₂O₃, AlN and ZrO₂ 0.9 to 1.7 eV below those from internal photoemission, so such melts' barriers are left null where the cations are mostly Al or mostly Zr."}, "definitions": "The barrier for holes is the channel's valence edge less the insulator's, and that for electrons is the insulator's conduction edge less the channel's. By our own rule, the glass's valence edge passes over one filled level for every 20 anions, which in oxides usually puts it 0.2 to 0.7 eV under the highest, and with nitrogen can put it further. Its conduction edge passes over up to as many empty levels that are spread over fewer than ten atoms.", "notes_on_the_results": {"why_null": "The main method's barriers for holes are left null, as their mean misses the measurements on this pair by over 1 eV. So are any other method's that miss by as much, and any estimate that is made from them."}, "run_times": ["r²SCAN and HSE06 on the channel's crystal in our DFT code (8 atoms): 26 s on 16 vCPUs (Intel Xeon).", "melt, quench and vibrations of the glass with PET-MAD, 6 runs (125 atoms): 1,840 to 2,189 s each on 4 vCPUs (Intel Xeon).", "r²SCAN relaxation of the glass in our DFT code, 6 runs (125 atoms): 111 to 282 s each on 16 vCPUs (AMD EPYC, Intel Xeon).", "levels of the glass in our DFT code, once with HSE06 and twice with dielectric-dependent PBE0, 6 runs (125 atoms): 141 to 354 s each on 16 vCPUs (AMD EPYC, Intel Xeon).", "melt and quench of the insulator on the channel with PET-MAD, 10 runs (239 atoms): 743 to 2,150 s each on 16 vCPUs (AMD EPYC, Intel Xeon).", "r²SCAN dynamics of the stack in our DFT code, 390 runs (239 atoms): 314 to 3,130 s each on 16 vCPUs (AMD EPYC, Intel Xeon).", "r²SCAN relaxation of the stack in our DFT code, 20 runs (239 atoms): 70 to 174 s each on 16 vCPUs (AMD EPYC, Intel Xeon)."]}